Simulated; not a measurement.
{"formula": "Fe3Ge2", "space_group": "P-6m2", "property": "magnetic moments under pressure", "method": {"name": "r²SCAN, from cells of slightly less and more volume with the shape and atoms relaxed, at 0 K", "program": "dft", "known_error": "In our tests of r²SCAN on three strongly magnetic metals, the net moment's fall with pressure was within 12% of the measured one in two of them, but three times too small in YFe₂, and in 29 crystals whose d ln m/d ln V was 1 or more, another meta-GGA found no magnetic order in half, and typically differed by a factor of two in the rest."}, "notes": ["The remaining notes are on the crystal's structure and ground state.", "r²SCAN puts the magnetic metals Cr, Fe and Co too low in energy beside many of their compounds, so one that has been made can seem unstable, most of all where that element is among its competing phases.", "r²SCAN can give a metal moments that are too large, or that the real one lacks, and can choose the wrong order."], "values": {"log_moment_slope_with_log_volume": 0.8, "hydrostatic_bulk_modulus_GPa": 139}, "structure": {"cell": {"a": 4.003, "c": 4.955}, "sites": [["Fe", "1a", 0, 0, 0], ["Fe", "2h", "1/3", "2/3", 0.2565], ["Ge", "1b", 0, 0, 0.5], ["Ge", "1e", "2/3", "1/3", 0]], "relaxed_in": "r²SCAN", "starting_structure": "a calculated one from the Alexandria database"}, "ground_state": {"method": "r²SCAN", "program": "dft", "energy_above_hull_meV_per_atom": 94, "magnetic_order": "ferromagnetic"}, "notes_on_the_results": {"notes": ["With 2% less and more volume (steps of 0.02 in ln V), and the shape and atoms relaxed, in the same magnetic order, the pressure changes by +2.91 and −2.67 GPa, which is a bulk modulus of 139 GPa. Each 1% of volume changes a by 0.33% and c by 0.34%.", "The integral of the spin density's size, which is 1.65 μB per atom, changes by −1.64% when squeezed and by +1.56% when stretched, so d ln m/d ln V is 0.80. The net moment changes by −0.099 and +0.091 μB per formula unit.", "The remaining notes are on the crystal's structure and ground state.", "Another structure of this formula, one built by analogy with a form of Fe₃Sn₂, in space group R-3m, lies 70 meV per atom below the crystal."]}, "run_times": {"this_property": ["r²SCAN relaxation in a fixed cell, 5 runs (5 atoms, 1,440 k-points, spin-polarised): from 10 s to 16 s (both of those: 3 steps) on 16 vCPUs (AMD EPYC), summing to 68 s."]}}